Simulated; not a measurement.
{"formula": "MnCu4Sn", "space_group": "F-43m", "property": "plasma frequency and Fermi velocity", "method": {"name": "r²SCAN", "program": "The DFT code and BoltzTraP2 26.3.1", "known_error": "In our tests on 28 metals, its plasma frequencies missed the measured ones by 13% in the median and were mostly too high, most of all in the magnets Fe and FeSn, at 1.7 and 2.6 times the measured."}, "notes": ["BoltzTraP2 interpolated the bands from 144 irreducible k-points. The sums over the Fermi surface are at 300 K, without spin–orbit coupling. The plasma frequency is Drude's, unscreened. All electrons are taken to have one mean free path λ, which isn't calculated. Correlations that make electrons heavier are left out.", "These are the figures of the magnetic order that is given, and can change much with that order.", "The remaining notes are on the crystal's structure and ground state.", "r²SCAN can give a metal moments that are too large, or that the real one lacks, and can choose the wrong order."], "caution": "The crystal's structure or ground state is in some doubt; see the notes after the results.", "values": {"plasma_frequency_eV": 3.75, "rms_fermi_velocity_1e5_m_per_s": 7.01, "resistivity_times_mean_free_path_1e-16_ohm_m2": 25.7}, "structure": {"cell": {"a": 6.924}, "sites": [["Mn", "4a", 0, 0, 0], ["Cu", "16e", 0.6256, 0.6256, 0.6256], ["Sn", "4c", 0.25, 0.25, 0.25]], "relaxed_in": "r²SCAN", "starting_structure": "a calculated one from the Materials Project"}, "ground_state": {"method": "r²SCAN", "program": "dft", "energy_above_hull_meV_per_atom": 5, "magnetic_order": "antiferromagnetic"}, "notes_on_the_results": {"notes": ["The remaining notes are on the crystal's structure and ground state.", "In its magnetic order, a distortion strains the crystal by up to 0.3%, which is averaged out in the structure that is given."]}, "run_times": {"this_property": ["r²SCAN single point with band energies, 3 runs (12 atoms, 500 k-points, spin-polarised): from 31 s (bands at 58 k-points) to 67 s (bands at 320 k-points) on 16 vCPUs (AMD EPYC), summing to 2.6 min.", "BoltzTraP2, band interpolation and Boltzmann transport, 2 runs (12 atoms, 6 bands): 9 s (58 irreducible k-points) and 10 s (144 irreducible k-points) on 4 vCPUs (Intel Xeon).", "Together these used 43 vCPU-minutes."]}}